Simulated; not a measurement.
{"formula": "Sc5Te4", "space_group": "I4/m", "property": "magnetic moments under pressure", "method": {"name": "r²SCAN+rVV10, from cells of slightly less and more volume with the shape and atoms relaxed, at 0 K", "program": "dft", "known_error": "In our tests of r²SCAN on three strongly magnetic metals, the net moment's fall with pressure was within 12% of the measured one in two of them, but three times too small in YFe₂, and in 29 crystals whose d ln m/d ln V was 1 or more, another meta-GGA found no magnetic order in half, and typically differed by a factor of two in the rest."}, "notes": ["The values leave out spin–orbit coupling.", "The remaining notes are on the crystal's structure and ground state.", "r²SCAN+rVV10 can give a metal moments that are too large, or that the real one lacks, and can choose the wrong order."], "caution": "Some of these results are doubtful; see the notes after them.", "values": {"log_moment_slope_with_log_volume": 0.11, "hydrostatic_bulk_modulus_GPa": 46.0}, "structure": {"cell": {"a": 10.86, "c": 4.074}, "sites": [["Sc", "2a", 0, 0, 0], ["Sc", "8h", 0.307, 0.3757, 0], ["Te", "8h", 0.0601, 0.2707, 0]], "relaxed_in": "r²SCAN+rVV10", "starting_structure": "a calculated one from the Alexandria database"}, "ground_state": {"method": "r²SCAN+rVV10", "program": "dft", "energy_above_hull_meV_per_atom": 68, "magnetic_order": "ferromagnetic", "kind_of_order_is_decided_in_this_method": false}, "notes_on_the_results": {"notes": ["With 2% less and more volume (steps of 0.02 in ln V), and the shape and atoms relaxed, in the same magnetic order, the pressure changes by +0.96 and −0.88 GPa, which is a bulk modulus of 46.0 GPa. Each 1% of volume changes a by 0.36% and c by 0.29%.", "The integral of the spin density's size, which is 0.50 μB per atom, changes by −0.13% when squeezed and by +0.32% when stretched, so d ln m/d ln V is 0.11. The net moment changes by −0.006 and +0.015 μB per formula unit.", "In this method a strain lowers the structure's energy, so it is mechanically unstable, and these results are for it with its symmetry kept.", "The remaining notes are on the crystal's structure and ground state.", "The magnetic order is undecided, since the lowest states are too close to rank with confidence."]}, "run_times": {"this_property": ["r²SCAN+rVV10 relaxation in a fixed cell, 5 runs (9 atoms, 375 k-points, spin-polarised): from 22 s (2 steps) to 37 s (4 steps) on 16 vCPUs (AMD EPYC), summing to 2.5 min."]}}